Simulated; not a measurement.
{"formula": "NaCaPaS4", "space_group": "Imma", "property": "electric field gradients and quadrupole couplings", "method": {"name": "r²SCAN+rVV10", "program": "dft", "known_error": "In our tests on 74 crystals, 83 quadrupole couplings of various elements lay typically 10% from the measured ones, and within 25% four times in five, though small ones can be far off."}, "notes": ["The gradients are for atoms at rest. Vzz is the tensor's principal value of largest size. A coupling is the size of eQVzz/h, for the isotope's tabulated quadrupole moment Q (Stone, IAEA, INDC(NDS)-0833, 2021). A site's number counts its element's sites in the structure's order. The gradients are calculated with harder PAW data than usual, which can change the gradients at elements other than Pa by about a tenth.", "Spin–orbit coupling is left out, which can move the gradients at and beside Pa. In our tests it moved some heavy elements' by next to nothing, and Bi's in Bi₂Se₃ by over half.", "The remaining notes are on the crystal's structure and ground state.", "Few compounds of Pa have been made, so a missing competing phase is likelier than usual.", "The gap in r²SCAN+rVV10 is typically 20 to 30% too narrow, by our tests.", "With spin–orbit coupling a gap in r²SCAN+rVV10 is usually too narrow, so it needn't be nearer the real one than the gap without."], "values": {"sites": {"Na": {"Vzz_1e21_V_per_m2": -0.25, "asymmetry": 0.47, "isotope": "23Na", "quadrupole_coupling_size_MHz": 0.63, "highest_NQR_line_MHz": 0.327}, "Ca": {"Vzz_1e21_V_per_m2": 1.49, "asymmetry": 0.78, "isotope": "43Ca", "quadrupole_coupling_size_MHz": 1.47, "highest_NQR_line_MHz": 0.294}, "Pa": {"Vzz_1e21_V_per_m2": 26.7, "asymmetry": 0.72, "Vzz_axis": "along a"}, "S1": {"Vzz_1e21_V_per_m2": 0.77, "asymmetry": 0.74, "isotope": "33S", "quadrupole_coupling_size_MHz": 1.3, "highest_NQR_line_MHz": 0.705}, "S2": {"Vzz_1e21_V_per_m2": -1.54, "asymmetry": 0.12, "isotope": "33S", "quadrupole_coupling_size_MHz": 2.58, "highest_NQR_line_MHz": 1.29}}}, "structure": {"cell": {"a": 8.107, "b": 8.252, "c": 11.354}, "sites": [["Na", "4e", 0, 0.25, 0.6378], ["Ca", "4c", 0.25, 0.25, 0.25], ["Pa", "4a", 0, 0, 0], ["S", "8h", 0, 0.0181, 0.2262], ["S", "8i", 0.2152, 0.25, 0.0001]], "relaxed_in": "r²SCAN+rVV10", "starting_structure": "a calculated one from the Alexandria database"}, "ground_state": {"method": "r²SCAN+rVV10", "program": "dft", "energy_above_hull_meV_per_atom": 55, "magnetic_order": "none"}, "run_times": {"this_property": ["r²SCAN+rVV10 single point with electric field gradients (14 atoms, 5×5×5 k-mesh, 800 eV cutoff): 80 s on 16 vCPUs (Intel Xeon)."]}}